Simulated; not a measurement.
{"formula": "La4CuGa3", "space_group": "P4/mmm", "property": "magnetic ground state among collinear orders", "method": {"name": "r²SCAN", "program": "dft", "known_error": "On metals with no moment on V to Ni or in an f shell in our tests, it told rightly whether a magnet has a net moment or is an antiferromagnet in 4 of 7, gave moments to 7 of 18 that have no magnetic order, and made weak magnets' moments several times too large. Its competing phases and elements may have used any of our builds. Put on one zero, their energies agreed within 0.13 meV per atom in nine of ten, but about one magnetic run in fifty ended in another state."}, "values": {"magnetic_order": "none", "kind_of_order_is_decided_in_this_method": true, "net_moment_μB_per_formula_unit": 0.0}, "structure": {"cell": {"a": 3.662, "c": 15.631}, "sites": [["La", "2g", 0, 0, 0.1183], ["La", "2g", 0, 0, 0.3716], ["Cu", "1c", 0.5, 0.5, 0], ["Ga", "1d", 0.5, 0.5, 0.5], ["Ga", "2h", 0.5, 0.5, 0.2412]], "relaxed_in": "r²SCAN", "starting_structure": "a calculated one from the Alexandria database"}, "ground_state": {"method": "r²SCAN", "program": "dft", "energy_above_hull_meV_per_atom": 80}, "notes_on_the_results": {"notes": ["No lower state came from starting with parallel or opposed spins."]}}